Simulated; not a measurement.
{"step": "SiH2OCH(CH2N(CH3)2)(CH3)* → SiHOCH(CH2N(CH3)2)(CH3)* + H*", "face": "NiSi(010)", "about": "Part of a network of reactions for the thermal atomic layer deposition of NiSi on itself. The slab was cut from the crystal at rev-vdW-DF2's lattice (a = 5.156, b = 3.364, c = 5.600 Å), and is 6.7 Å thick, with its lowest 40% of atoms held and Ni and Si outermost. In rev-vdW-DF2 its surface energy is 16% above that of the lowest face that was tried, (111), at chemical potentials midway between those of the film's equilibria with its two neighbouring solids. In rev-vdW-DF2's tests of this slab with Cl, CO and an adatom, a finer k-mesh than the energies' moved an energy of adsorption by up to 0.01 eV (0.9%), a wider cell (where the site was the same) by 0.05 eV (3.9%), and more held layers by 0.03 eV (2.3%), where the percentages are of those energies' mean size. Large adsorbates in the wide cell also shift the top atoms sideways, by up to 0.5 Å, which those tests don't cover. ", "method": "Plane-wave PAW DFT in our DFT code. rev-vdW-DF2 made the structures and vibrations, from starts that learned potentials proposed, and r²SCAN+rVV10, optB88-vdW and RPBE are single points on those structures. optB88-vdW is close kin to rev-vdW-DF2, so their agreement shows little, and RPBE has no dispersion, so it binds large fragments too weakly. A star marks what is adsorbed. Each fragment is alone in its cell on a clean face, where a film that grows is crowded and rough. Energies are electronic, with no zero-point energy unless they say so. The slab is Ni40Si40, with its lowest 32 atoms held, in a cell of 1.16 nm² by 25 Å, with a dipole correction. Its k-mesh is 2×2 shifted for structures and 3×3 shifted for energies, which are extrapolated from a Gaussian smearing of 0.2 eV. Each energy had a search for lower electronic states. rev-vdW-DF2's also tested for a magnet, and the other methods have spin only where it found one. Wavenumbers are with the slab held still, so by the reduced mass the stretch of a bond to one of its atoms is too low, by up to about half where that atom is much the lighter. Reactants and products are each at their lowest found, and apart, from runs that aren't among those timed here. Atoms count as bonded within 1.22 times the sum of their covalent radii plus 0.1 Å, and hollows of different stacking aren't told apart.", "search": "The learned potential PET-MAD began 18 scans and 40 guesses with the bonds half made, and refined the lowest, which it also tried at 24 other places. Another learned potential climbed from 32 copies of the lowest tops. DFT tried 3 of the lowest paths, and a lower one may exist. Moves between sites and conformers are taken to be faster than the step. One calculator jumped between all these structures, which is the likely cause of any warning on its trajectory's energy.", "known_errors": ["Against 15 barriers of small molecules on Ru, Rh, Ir and NiAl, derived from measurements (three are those of functionals that match molecular beams, one of them RPBE), the mean absolute error was 0.41 eV (46% of the mean size) in rev-vdW-DF2, 0.50 (55%) in r²SCAN+rVV10, 0.35 (39%) in optB88-vdW and 0.16 (18%) in RPBE. On average rev-vdW-DF2 put the 7 from the gas 0.56 eV (77%) too low, the 5 splittings on the surface 0.29 eV (31%) too low and the 3 recombinations 0.28 eV (22%) too high. In rev-vdW-DF2, 29 differences between them of over 0.2 eV (0.87 on average) were 58% off, and 86% had the right sign. So rev-vdW-DF2 missed our pass mark (0.2 eV and 25%, with differences under 50% off and 85% right in sign). RPBE met it. Trends between faces are barely tested. No measured case had a halogen, a precursor or a large ligand, or was on Mo or a silicide.", "A random 162 steps were searched again on PET-MAD alone, about three times as hard and from another seed. In rev-vdW-DF2 its top was over 0.1 eV lower (about 14% of a typical barrier) in 24, and that much higher in 11. Only 10 of the lower ones were converged saddles that lead to the products, and those were at most 0.5 eV lower.", "As a test of the program alone, VASP made r²SCAN+rVV10 single points on the same structures for 1099 steps of smaller fragments without spin. Its barriers differed from our DFT code's by a mean 0.004 eV (0.6% of their mean size), and by at most 0.03."], "outcome": "The top is a saddle that was converged on DFT's forces, with a negative curvature along its mode. DFT relaxations from its two sides gave the structures before and after it. Those could stop at 0.05 eV/Å, so either may be a shelf and no true minimum.", "top_above_the_reactants_eV": {"r²SCAN+rVV10": 0.37, "optB88-vdW": 0.29, "RPBE": 0.21}, "reaction_energy_eV": {"rev-vdW-DF2": -0.39, "r²SCAN+rVV10": -0.48, "optB88-vdW": -0.49, "RPBE": -0.55, "range": "0.16 eV, 34% of their mean size (0.10 eV without RPBE)", "signs": "agree"}, "rates": {"about": "By transition-state theory, at kT/h over the highest in free energy of the top and the two sides, with no tunnelling, diffusion or count of equivalent paths. Where two fragments meet, a constant is per site, and is to be multiplied by both coverages. The adsorbate's atoms vibrate harmonically on a rigid slab, with imaginary modes and those under 50 cm⁻¹ raised to that, which understates the entropy of what is loosely bound.", "°C": [200, 300, 400], "forward": {"rev-vdW-DF2_zero_point_change_to_the_top_eV": -0.05, "rev-vdW-DF2_prefactor_over_the_top_at_300_°C_per_s": "1.9e+13", "log10_rate_constant_per_s": {"rev-vdW-DF2": [10.5, 11.0, 11.4], "r²SCAN+rVV10": [9.9, 10.5, 11.0], "optB88-vdW": [10.7, 11.2, 11.6], "RPBE": [11.5, 11.9, 12.1], "range": [1.6, 1.4, 1.1], "range_without_RPBE": [0.8, 0.7, 0.6]}}, "backward": {"rev-vdW-DF2_zero_point_change_to_the_top_eV": -0.03, "rev-vdW-DF2_prefactor_over_the_top_at_300_°C_per_s": "9.5e+12", "log10_rate_constant_per_s": {"rev-vdW-DF2": [5.8, 7.1, 8.0], "r²SCAN+rVV10": [4.2, 5.8, 6.9], "optB88-vdW": [4.9, 6.4, 7.4], "RPBE": [5.2, 6.6, 7.6], "range": [1.6, 1.3, 1.1], "range_without_RPBE": [1.6, 1.3, 1.1]}}}, "in_rev-vdW-DF2": {"apart": {"SiH2OCH(CH2N(CH3)2)(CH3)*": "N to 1 Si; O to 1 Si; Si to 1 Ni and 2 Si; H to 1 Ni", "SiHOCH(CH2N(CH3)2)(CH3)*": "N to 1 Si; Si to 2 Si", "H*": "H to 1 Si"}, "along_the_path": {"before": {"eV_against_the_top_on_the_structures_mesh": -0.13, "parting_Si20–H21_Å": 1.67, "bonded": "N to 1 Si; O to 1 Si; Si to 1 Ni and 2 Si; H to 1 Ni"}, "top": {"eV_against_the_top_on_the_structures_mesh": 0.0, "parting_Si20–H21_Å": 2.33, "bonded": "N to 1 Si; O to 1 Si; Si to 1 Ni and 2 Si; H to 1 Ni"}, "after": {"eV_against_the_top_on_the_structures_mesh": -0.63, "parting_Si20–H21_Å": 3.22, "bonded": "N to 1 Si; O to 1 Si; Si to 2 Ni and 2 Si; H to 2 Ni"}}, "at_the_top": {"bonds_to_the_slab_Å": {"N10–Si(s)": [2.31], "O19–Si(s)": [1.82], "Si20–Ni(s)": [2.24], "Si20–Si(s)": [2.35, 2.68], "H21–Ni(s)": [1.51]}, "own_bonds_Å": {"C1–C5": 1.52, "C5–C7": 1.53, "C7–N10": 1.49, "N10–C11": 1.48, "N10–C15": 1.48, "C5–O19": 1.47, "O19–Si20": 1.93, "Si20–H22": 1.5}, "bader_charge_e": -0.39, "bader_charges_e": {"C1": 0.03, "C5": 0.42, "C7": 0.28, "N10": -1.0, "C11": 0.28, "C15": 0.27, "O19": -1.4, "Si20": 1.27}, "work_function_eV": {"clean": 5.01, "with_it": 3.44}, "d_band_centre_of_the_bonded_atoms_when_clean_eV": -1.77, "largest_move_of_a_slab_atom_Å": 0.18, "wavenumbers_cm-1": "357i 56 74 93 130 140 179 195 223 255 272 286 302 310 317 334 359 424 451 463 470 498 549 603 737 807 824 900 908 980 1005 1033 1069 1085 1119 1143 1161 1214 1275 1297 1341 1360 1367 1385 1404 1418 1423 1424 1435 1439 1443 1449 1781 2075 2889 2893 2902 2904 2943 2949 2987 2995 3014 3023 3026 3032", "structure_Å": "C1 0.00 0.00 3.91; H2 -0.93 0.54 3.71; H3 0.72 0.70 4.36; H4 -0.22 -0.80 4.64; C5 0.55 -0.64 2.65; H6 -0.20 -1.33 2.25; C7 1.88 -1.35 2.90; H8 2.70 -0.75 2.47; H9 2.06 -1.44 3.99; N10 1.99 -2.73 2.33; C11 0.91 -3.59 2.84; H12 1.10 -4.63 2.52; H13 -0.07 -3.30 2.44; H14 0.88 -3.55 3.95; C15 3.28 -3.29 2.80; H16 3.41 -4.30 2.39; H17 3.29 -3.32 3.90; H18 4.11 -2.66 2.44; O19 0.76 0.36 1.60; Si20 0.29 2.23 1.46; H21 -1.80 1.20 1.41; H22 0.24 2.58 2.91; Si(s) 2.25 -2.56 0.05; Si(s) 0.05 0.02 -0.05; Si(s) 2.15 2.72 0.09; Ni(s) -1.41 1.78 0.07"}}, "notes": ["Past the top further bonds part, to give dmap* + SiH* + H*, so the path doesn't end at the equation's products, and any backward rate follows only from detailed balance."], "run_times": ["a search for a fragment's poses with the learned potential PET-MAD (102 atoms): 855 s on 16 vCPUs (AMD EPYC).", "a search for a step's saddles with the learned potential PET-MAD (102 atoms): 687 s on 16 vCPUs (Intel Xeon).", "rev-vdW-DF2 search for a saddle and its ends in our DFT code, with the learned potential PET-MAD choosing the steps (102 atoms): 1,155 s on 16 vCPUs (AMD EPYC).", "rev-vdW-DF2 relaxation of a slab in our DFT code (80 atoms): 40 s on 16 vCPUs (Intel Xeon).", "rev-vdW-DF2 single point on a slab in our DFT code, with a search for lower electronic states, 3 runs (80 to 102 atoms): 38 to 575 s each on 16 vCPUs (Intel Xeon).", "r²SCAN+rVV10 single point on a slab in our DFT code, with a search for lower electronic states, 2 runs (80 to 102 atoms): 216 to 477 s each on 16 vCPUs (AMD EPYC, Intel Xeon).", "optB88-vdW single point on a slab in our DFT code, with a search for lower electronic states, 2 runs (80 to 102 atoms): 35 to 212 s each on 16 vCPUs (AMD EPYC, Intel Xeon).", "RPBE single point on a slab in our DFT code, with a search for lower electronic states, 2 runs (80 to 102 atoms): 28 to 47 s each on 16 vCPUs (AMD EPYC).", "searches for saddles and their ends with a learned potential, and not DFT (102 atoms): 32 s on one shared H100.", "rev-vdW-DF2 force constants of an adsorbate by finite differences in our DFT code, 4 runs (102 atoms): 536 to 2,295 s each on 16 vCPUs (AMD EPYC, Intel Xeon)."]}